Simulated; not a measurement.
{"formula": "La2RhPt3Si4", "space_group": "P-4m2", "property": "magnetic moments under pressure", "method": {"name": "r²SCAN, from cells of slightly less and more volume with the shape and atoms relaxed, at 0 K", "program": "dft", "known_error": "In our tests of r²SCAN on three strongly magnetic metals, the net moment's fall with pressure was within 12% of the measured one in two of them, but three times too small in YFe₂, and in 29 crystals whose d ln m/d ln V was 1 or more, another meta-GGA found no magnetic order in half, and typically differed by a factor of two in the rest."}, "notes": ["The values leave out spin–orbit coupling."], "caution": "The crystal's structure or ground state is in some doubt; see the notes after the results.", "structure": {"cell": {"a": 4.244, "c": 10.016}, "sites": [["La", "2g", 0, 0.5, 0.256], ["Rh", "1a", 0, 0, 0], ["Pt", "1b", 0.5, 0.5, 0], ["Pt", "2g", 0, 0.5, 0.6219], ["Si", "1c", 0.5, 0.5, 0.5], ["Si", "1d", 0, 0, 0.5], ["Si", "2g", 0, 0.5, 0.8717]], "relaxed_in": "r²SCAN", "starting_structure": "a calculated one from the Alexandria database"}, "values": {"log_moment_slope_with_log_volume": null, "hydrostatic_bulk_modulus_GPa": 152}, "ground_state": {"method": "r²SCAN", "program": "dft", "energy_above_hull_meV_per_atom": 0, "magnetic_order": "ferromagnetic", "kind_of_order_is_decided_in_this_method": false}, "notes_on_the_results": {"notes": ["With 2% less and more volume (steps of 0.02 in ln V), and the shape and atoms relaxed, in the same magnetic order, the pressure changes by +3.19 and −2.88 GPa, which is a bulk modulus of 152 GPa. Each 1% of volume changes a by 0.35% and c by 0.30%.", "The moments are too weak for a slope, at 0.045 μB per atom. From the squeezed cell to the stretched one, the integral of the spin density's size is 0.039, 0.045 and 0.051 μB per atom.", "The remaining notes are on the crystal's structure and ground state.", "The magnetic order is undecided, since the lowest states are too close to rank with confidence. DFT often gives a metal weak moments that the real one lacks, so this one's may not be real."]}, "run_times": {"this_property": ["r²SCAN relaxation in a fixed cell, 5 runs (10 atoms, 486 k-points, spin-polarised): from 30 s (2 steps) to 42 s (4 steps) on 16 vCPUs (AMD EPYC), summing to 3.0 min."]}}